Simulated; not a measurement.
{"formula": "BaCaSi", "space_group": "P4/nmm", "property": "lattice thermal conductivity", "of": {"temperature_K": 300}, "method": {"name": "the phonons' Boltzmann equation with three-phonon, four-phonon and isotope scattering, and wave-like tunnelling between branches, on forces from r²SCAN", "program": "The DFT code, phono3py 4.13 and FourPhonon 1.3, with our own scripts for the force constants", "known_error": "In our test of r²SCAN near 300 K on 44 crystals that are bonded in three dimensions, it lay typically 13% above single crystals' measured values and 50% above polycrystals', and one in ten was off by a factor of 2."}, "notes": ["The crystal is taken as perfectly ordered, and any mixing of its elements on one kind of site, as in a solid solution, would usually lower the conductivity, and greatly if their masses differ widely.", "The conductivity is a mean over directions, for the perfect lattice as it is at 0 K, whether or not that survives to this temperature.", "The force constants were fitted to the forces in 108 randomly displaced supercells, without the long-range forces of Born charges, for which the crystal's gap in r²SCAN is too narrow.", "The strongest bonds set the cubic forces' share, which says little of a loosely held atom.", "The carriers' medians are weighted by the heat that each mode carries, and that of the free path needn't be the product of the other two. These medians follow whichever modes still carry the heat, so more scattering can raise them.", "Branches are counted from the lowest at each wavevector.", "The phonons' mesh has 2,025 wavevectors, and a listed mode's share of the heat is that of all its equivalent wavevectors together. The modes nearest Γ also stand for the longer waves that the mesh misses, so their shares, and those of the lowest frequencies, depend on the mesh. The four-phonon rates are sampled at random, so the lifetime and share of a mode that is scattered mostly that way can be far off.", "Tunnelling between branches is in the conductivity, and is left out of the shares of the heat and of the medians.", "Wavevectors q are in the reciprocal axes of the conventional cell."], "caution": "Some of these results are doubtful; see the notes after them.", "values": {"conductivity_W_per_m_K": 2.4, "conductivity_by_axis_W_per_m_K": {"a": 2.8, "b": 2.8, "c": 1.5}, "isotopically_pure_conductivity_W_per_m_K": 2.4, "conductivity_in_100_nm_grains_W_per_m_K": 1.9, "conductivity_by_axis_within_one_100_nm_grain_W_per_m_K": {"a": 2.3, "b": 2.3, "c": 1.0}, "frequency_below_which_heat_is_carried_in_100_nm_grains_cm-1": {"50%": 73, "90%": 179}, "percent_of_heat_by_the_lowest_three_branches_in_100_nm_grains": 39, "lattice_thermal_diffusivity_mm2_per_s": 2.0, "isochoric_heat_capacity_MJ_per_m3_K": 1.17, "heat_carriers": {"median_free_path_nm": 7.8, "median_speed_km_per_s": 2.0, "median_lifetime_ps": 5.6, "percent_of_heat_capacity_that_carries_half_the_heat": 5.4}, "frequency_below_which_heat_is_carried_cm-1": {"50%": 55, "90%": 170}, "percent_of_heat_by_frequency_cm-1": {"0 to 25": 24, "25 to 50": 22, "50 to 75": 15, "75 to 100": 5, "100 to 125": 9, "125 to 150": 10, "150 to 175": 7, "175 to 200": 3, "200 to 225": 2, "over 225": 3}, "percent_of_heat_by_branch": {"1": 14, "2": 17, "3": 20, "4": 6, "5": 4, "6": 2, "7 to 18": 38}, "modes_that_carry_the_most_heat": [{"branch": 3, "at": "q = (0, 0, 1/9)", "equivalent_wavevectors": 2, "frequency_cm-1": 19, "speed_km_per_s": 4.0, "lifetime_ps": 130, "percent_of_heat": 3.7}, {"branch": 1, "at": "q = (1/15, 0, 0)", "equivalent_wavevectors": 4, "frequency_cm-1": 9, "speed_km_per_s": 2.2, "lifetime_ps": 200, "percent_of_heat": 3.1}, {"branch": 3, "at": "q = (1/15, 0, 0)", "equivalent_wavevectors": 4, "frequency_cm-1": 18, "speed_km_per_s": 3.9, "lifetime_ps": 60, "percent_of_heat": 2.8}, {"branch": 3, "at": "q = (1/15, 0, 1/9)", "equivalent_wavevectors": 8, "frequency_cm-1": 25, "speed_km_per_s": 3.6, "lifetime_ps": 29, "percent_of_heat": 2.2}, {"branch": 1, "at": "q = (1/15, 0, 1/9)", "equivalent_wavevectors": 8, "frequency_cm-1": 14, "speed_km_per_s": 2.1, "lifetime_ps": 58, "percent_of_heat": 1.4}, {"branch": 2, "at": "q = (1/15, 0, 0)", "equivalent_wavevectors": 4, "frequency_cm-1": 11, "speed_km_per_s": 2.4, "lifetime_ps": 70, "percent_of_heat": 1.3}, {"branch": 1, "at": "q = (1/15, 1/15, 0)", "equivalent_wavevectors": 4, "frequency_cm-1": 13, "speed_km_per_s": 2.2, "lifetime_ps": 88, "percent_of_heat": 1.2}, {"branch": 1, "at": "q = (1/15, 1/15, 1/9)", "equivalent_wavevectors": 8, "frequency_cm-1": 16, "speed_km_per_s": 2.0, "lifetime_ps": 60, "percent_of_heat": 1.1}], "heat_capacity_weighted_anharmonic_linewidth_percent_of_frequency": 1.9, "cubic_forces_at_classical_thermal_displacements_percent_of_harmonic": 18, "four_phonon_percent_of_heat_carrying_phonons_scattering": 17, "tunnelling_percent_of_conductivity": 3}, "structure": {"origin_choice": 2, "cell": {"a": 5.058, "c": 7.921}, "sites": [["Ba", "2c", 0.25, 0.25, 0.3632], ["Ca", "2a", 0.75, 0.25, 0], ["Si", "2c", 0.25, 0.25, 0.7825]], "relaxed_in": "r²SCAN", "starting_structure": "a calculated one from the Alexandria database"}, "ground_state": {"method": "r²SCAN", "program": "dft", "energy_above_hull_meV_per_atom": 0, "magnetic_order": "none"}, "notes_on_the_results": {"notes": ["The conductivity would be 23% higher without four-phonon scattering, and 1% lower in the relaxation-time approximation.", "Our own correction for the longest sound waves, which phono3py's mesh samples poorly, gives 8% of the conductivity.", "The grains' walls are taken to scatter every phonon. The conductivity in grains includes 0.08 W/(m K) of tunnelling, which was calculated again with the walls' scattering added to the modes' widths. The values by axis within one grain include tunnelling.", "Tunnelling isn't calculated again for the mean values without four-phonon scattering and with one isotope of each element, but is held at 0.08 W/(m K).", "By the fitted force constants, the lowest optical mode at Γ is 53 cm⁻¹, moving the atoms mostly perpendicular to c, with 36% of its kinetic energy on Ca, 33% on Ba and 31% on Si; and the lowest mode of the waves that double the cell, at M, is 24 cm⁻¹, moving the atoms mostly perpendicular to c, with 93% of its kinetic energy on Ba. Under 40 cm⁻¹ the fit can be off by tens of cm⁻¹, and can hide a weak instability. A mode can be low because its atoms are heavy, so these shares needn't show which atom is held most loosely.", "A separate calculation of its harmonic spectrum, by frozen waves, found no imaginary mode at its own wavevectors.", "The remaining notes are on the crystal's structure and ground state.", "In r²SCAN, a gap as narrow as this crystal's is often half the real one, or less."]}, "run_times": {"this_property": ["Drawing of randomly displaced supercells: 1 s on 4 vCPUs (AMD EPYC).", "r²SCAN single point, 110 runs: from 7 s (18 atoms, 30 k-points) to 34 s (30 atoms, 48 k-points) on 16 vCPUs (AMD EPYC), summing to 30 min.", "r²SCAN single point, 2 runs (18 atoms, 25 k-points): 20 to 33 s each on 4 vCPUs (AMD EPYC).", "phono3py and FourPhonon, phonon Boltzmann transport with three-phonon scattering and randomly sampled four-phonon processes, after a fit of force constants to given forces (6 atoms, 2,025 three-phonon q-points): 3.2 min on 16 vCPUs (AMD EPYC).", "Together these used 9.0 vCPU-hours."]}}